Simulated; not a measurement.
{"formula": "SrGd2O4", "space_group": "Pnma", "property": "electronic permittivity and Born charges", "method": {"name": "HSE06 perturbation theory, with the ions held, on the structure from r²SCAN, in its magnetic order", "program": "dft", "known_error": "In our tests of HSE06 on 15 magnetic insulators, beside four in which it gave no value or didn't finish, the electronic permittivity was typically 6% from the measured one, and no crystal's mean error was much over 10%, except in two compounds of Eu, whose values were 20 and 51% too high."}, "notes": ["The structure's stability wasn't tested in HSE06.", "The remaining notes are on the crystal's structure and ground state.", "The gap in r²SCAN is typically 20 to 30% too narrow, by our tests.", "r²SCAN can choose the wrong magnetic order, or give one to a crystal that really has none."], "caution": "Some of these results are doubtful; see the notes after them.", "structure": {"cell": {"a": 10.131, "b": 3.47, "c": 12.054}, "sites": [["Sr", "4c", 0.2508, 0.25, 0.1487], ["Gd", "4c", 0.4176, 0.25, 0.3888], ["Gd", "4c", 0.4255, 0.25, 0.8875], ["O", "4c", 0.009, 0.25, 0.2841], ["O", "4c", 0.1302, 0.25, 0.5185], ["O", "4c", 0.2146, 0.25, 0.8195], ["O", "4c", 0.4273, 0.25, 0.5794]], "relaxed_in": "r²SCAN", "starting_structure": "a measured one from the Crystallography Open Database"}, "values": {"electronic_permittivity": null, "refractive_index": null, "principal_refractive_indices": null, "birefringence": null, "reflectance_below_the_gap": null, "electronic_polarisability_Å3_per_formula_unit": null, "electronic_permittivity_tensor": null, "born_charges_e": null}, "ground_state": {"method": "r²SCAN", "program": "dft", "energy_above_hull_meV_per_atom": 0, "magnetic_order": "antiferromagnetic"}, "notes_on_the_results": {"notes": ["The numbers that follow are only as calculated, and are too unsure to count as results. The response to a field didn't converge with the k-points of our usual mesh, and a run on a finer one gave no result.", "Electronic permittivity ε∞, with the ions held: 3.71 along a, 3.91 along b and 3.80 along c, with a mean of 3.81. Well below the gap and above the vibrations, the mean gives a refractive index of 1.951, and the birefringence is 0.051.", "Born charges in e, as means over directions, with their range over an element's sites: Sr +2.50, Gd +3.80 to +3.85, O −2.59 to −2.50."]}, "run_times": {"this_property": ["HSE06 single point (28 atoms, 6 k-points, spin-polarised): 1.9 min on 16 vCPUs (AMD EPYC).", "HSE06 DFPT permittivity and Born charges with their ground state (28 atoms, 6 k-points, spin-polarised): 39 min on 16 vCPUs (AMD EPYC).", "HSE06 DFPT permittivity and Born charges with their ground state, unfinished (28 atoms, 24 k-points, spin-polarised): 6.8 h on 16 vCPUs (AMD EPYC).", "Together these used 120 vCPU-hours."]}}